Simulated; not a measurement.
{"formula": "RbMnF3", "space_group": "Pm-3m", "property": "formation and cohesive energy", "units": {"formation energy": "eV per atom", "cohesive energy": "eV per atom"}, "notes": ["These energies are for 0 K, without zero-point motion, and without spin–orbit coupling unless their method names it.", "The starting structure is a calculated one from the Materials Project, with 5 atoms in the primitive cell.", "The ground states with a U are in r²SCAN+U (U = 1.7 eV on Mn) and PBE+U (U = 3.9 eV on Mn).", "Each ground state has the lowest of a few collinear magnetic orders, which needn't be the real crystal's.", "A method without structure_from relaxed the crystal itself. Its time sums all of its runs on this crystal, with any search of magnetic orders. A method with structure_from starts from that ground state, whose runs its time leaves out, and so does one with relaxed_again_from, which then relaxes the crystal by its own method. Runs on elements and free atoms, which many crystals share, are mostly left out too. Machines differ, so like runs' times can differ severalfold. K-points are counted before symmetry."], "calculated": {"the local density approximation": [{"method": "LDA", "program": "dft", "notes": ["Its PAW files were made for PBE, and in tests two programs' LDA formation energies typically differed by 0.01 eV per atom, and by 0.02 in oxides."], "values": {"formation energy": -2.617}, "magnetic_order": "antiferromagnetic", "vCPU_hours": 0.099, "longest_run": "LDA relaxation (10 atoms, 4×4×4 k-mesh, spin-polarised, 4 steps): 14 s on 4 vCPUs (Intel Xeon)"}], "GGAs": [{"method": "BLYP", "program": "dft", "values": {"formation energy": -2.686}, "magnetic_order": "antiferromagnetic", "vCPU_hours": 0.064, "longest_run": "BLYP single point (10 atoms, 54 k-points, spin-polarised, light settings): 8 s on 4 vCPUs (Intel Xeon)"}, {"method": "PBE", "program": "dft", "values": {"formation energy": -2.553}, "magnetic_order": "antiferromagnetic", "vCPU_hours": 0.066, "longest_run": "PBE single point with band energies (10 atoms, 6×6×6 k-mesh, bands at 32 k-points, spin-polarised): 21 s on 4 vCPUs (Intel Xeon)"}, {"method": "PBEsol", "program": "dft", "values": {"formation energy": -2.504}, "magnetic_order": "antiferromagnetic", "vCPU_hours": 0.056, "longest_run": "PBEsol single point with band energies (10 atoms, 7×7×7 k-mesh, bands at 33 k-points, spin-polarised): 9 s on 4 vCPUs (AMD EPYC)"}, {"method": "revPBE", "program": "dft", "values": {"formation energy": -2.491}, "magnetic_order": "antiferromagnetic", "vCPU_hours": 0.052, "longest_run": "revPBE single point with band energies (10 atoms, 6×6×6 k-mesh, bands at 12 k-points, spin-polarised): 12 s on 4 vCPUs (Intel Xeon)"}, {"method": "RPBE", "program": "dft", "values": {"formation energy": -2.516}, "magnetic_order": "antiferromagnetic", "vCPU_hours": 0.066, "longest_run": "RPBE single point with band energies (10 atoms, 6×6×6 k-mesh, bands at 32 k-points, spin-polarised): 16 s on 4 vCPUs (Intel Xeon)"}], "GGAs with dispersion forces": [{"method": "PBE+D3", "program": "dft", "values": {"formation energy": -2.594}, "magnetic_order": "antiferromagnetic", "vCPU_hours": 0.048, "longest_run": "PBE+D3 single point with band energies (10 atoms, 6×6×6 k-mesh, bands at 32 k-points, spin-polarised): 9 s on 4 vCPUs (AMD EPYC)", "notes_on_the_results": {"notes": ["Its formation energy is from bcc Rb (space group Im-3m), antiferromagnetic γ-Mn (space group I4/mmm, not its usual form) and F₂ molecules."]}}, {"method": "revPBE+D3", "program": "dft", "values": {"formation energy": -2.55}, "magnetic_order": "antiferromagnetic", "vCPU_hours": 0.051, "longest_run": "revPBE+D3 single point with band energies (10 atoms, 6×6×6 k-mesh, bands at 32 k-points, spin-polarised): 9 s on 4 vCPUs (AMD EPYC)", "notes_on_the_results": {"notes": ["Its formation energy is from bcc Rb (space group Im-3m), antiferromagnetic γ-Mn (space group I4/mmm, not its usual form) and F₂ molecules."]}}], "meta-GGAs": [{"method": "r²SCAN", "program": "dft", "values": {"formation energy": -3.005, "cohesive energy": 4.33}, "magnetic_order": "antiferromagnetic", "vCPU_hours": 0.11, "longest_run": "r²SCAN single point with band energies (10 atoms, 7×7×7 k-mesh, bands at 33 k-points, spin-polarised): 25 s on 4 vCPUs (Intel Xeon)", "notes_on_the_results": {"notes": ["Its formation energy is from bcc Rb (space group Im-3m), antiferromagnetic δ-Mn (space group Im-3m, lower in r²SCAN than its usual form) and F₂ molecules."]}}, {"method": "r²SCAN+D3", "program": "dft", "values": {"formation energy": -3.031}, "magnetic_order": "antiferromagnetic", "vCPU_hours": 0.088, "longest_run": "r²SCAN+D3 single point (10 atoms, 7×7×7 k-mesh, spin-polarised): 23 s on 4 vCPUs (Intel Xeon)"}, {"method": "r²SCAN+D4", "program": "dft", "values": {"formation energy": -3.02}, "magnetic_order": "antiferromagnetic", "vCPU_hours": 0.08, "longest_run": "r²SCAN+D4 single point with band energies (10 atoms, 7×7×7 k-mesh, bands at 33 k-points, spin-polarised): 14 s on 4 vCPUs (AMD EPYC)"}, {"method": "r²SCAN+rVV10", "program": "dft", "values": {"formation energy": -3.044, "cohesive energy": 4.43}, "magnetic_order": "antiferromagnetic", "vCPU_hours": 0.14, "longest_run": "r²SCAN+rVV10 single point (10 atoms, 7×7×7 k-mesh, spin-polarised): 20 s on 4 vCPUs (Intel Xeon)", "notes_on_the_results": {"notes": ["Its formation energy is from bcc Rb (space group Im-3m), antiferromagnetic δ-Mn (space group Im-3m, lower in r²SCAN+rVV10 than its usual form) and F₂ molecules."]}}], "functionals with a Hubbard U": [{"method": "PBE+U", "program": "dft", "is_fitted_to_such_measurements": true, "notes": ["The reference energies of O₂, F₂, Cl₂ and each metal with a U, and most values of U, were fitted to measured formation enthalpies, which may have included this crystal's."], "values": {"formation energy": -3.053}, "magnetic_order": "antiferromagnetic", "vCPU_hours": 0.07, "longest_run": "PBE+U single point (10 atoms, 6×6×6 k-mesh, spin-polarised): 13 s on 4 vCPUs (Intel Xeon)"}, {"method": "r²SCAN+U", "program": "dft", "is_fitted_to_such_measurements": true, "notes": ["The reference energies of O₂, F₂, Cl₂ and each metal with a U, and most values of U, were fitted to measured formation enthalpies, which may have included this crystal's."], "values": {"formation energy": -3.043}, "magnetic_order": "antiferromagnetic", "vCPU_hours": 0.099, "longest_run": "r²SCAN+U single point (10 atoms, 6×6×6 k-mesh, spin-polarised): 14 s on 4 vCPUs (Intel Xeon)"}], "hybrid functionals": [{"method": "B3LYP", "program": "dft", "values": {"formation energy": -3.06}, "magnetic_order": "antiferromagnetic", "vCPU_hours": 0.73, "longest_run": "B3LYP relaxation (10 atoms, 3×3×3 k-mesh, spin-polarised, 4 steps): 45 s on 16 vCPUs (AMD EPYC)"}, {"method": "HSE06", "program": "dft", "values": {"formation energy": -2.94}, "magnetic_order": "antiferromagnetic", "vCPU_hours": 0.74, "longest_run": "HSE06 relaxation (10 atoms, 3×3×3 k-mesh, spin-polarised, 4 steps): 51 s on 16 vCPUs (Intel Xeon)"}, {"method": "HSEsol", "program": "dft", "values": {"formation energy": -2.96}, "magnetic_order": "antiferromagnetic", "vCPU_hours": 0.79, "longest_run": "HSEsol relaxation (10 atoms, 3×3×3 k-mesh, spin-polarised, 4 steps): 39 s on 16 vCPUs (AMD EPYC)"}, {"method": "PBE0", "program": "dft", "values": {"formation energy": -2.955}, "magnetic_order": "antiferromagnetic", "vCPU_hours": 0.72, "longest_run": "PBE0 relaxation (10 atoms, 3×3×3 k-mesh, spin-polarised, 4 steps): 57 s on 16 vCPUs (AMD EPYC)"}, {"method": "r²SCAN0", "program": "dft", "values": {"formation energy": -3.191}, "magnetic_order": "antiferromagnetic", "vCPU_hours": 0.94, "longest_run": "r²SCAN0 single point (10 atoms, 3×3×3 k-mesh, spin-polarised): 56 s on 16 vCPUs (AMD EPYC)"}, {"method": "r²SCANh", "program": "dft", "values": {"formation energy": -3.094}, "magnetic_order": "antiferromagnetic", "vCPU_hours": 0.61, "longest_run": "r²SCANh relaxation (10 atoms, 3×3×3 k-mesh, spin-polarised, 4 steps): 36 s on 16 vCPUs (AMD EPYC)"}]}, "notes_on_the_results": {"notes_on_several_methods": [{"methods": ["BLYP", "PBE", "PBEsol", "revPBE", "RPBE"], "note": "Its formation energy is from bcc Rb (space group Im-3m), α-Mn (space group I-43m, taken as ferrimagnetic, unlike the real metal) and F₂ molecules."}, {"methods": ["r²SCAN+D3", "r²SCAN+D4", "B3LYP", "HSE06", "HSEsol", "PBE0", "r²SCAN0", "r²SCANh"], "note": "Its formation energy is from bcc Rb (space group Im-3m), antiferromagnetic δ-Mn (space group Im-3m, not its usual form) and F₂ molecules."}]}}